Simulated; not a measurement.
{"formula": "Zr2NiN", "space_group": "Cmcm", "property": "relaxed structure and formation energy", "method": {"name": "r²SCAN", "program": "dft", "known_error": "On compounds other than oxides and halides in our tests, it missed measured formation enthalpies by 0.06 eV per atom and volumes by 1.6% on average. Its competing phases and elements may have used any of our builds. Put on one zero, their energies agreed within 0.13 meV per atom in nine of ten, but about one magnetic run in fifty ended in another state."}, "notes": ["A learned potential took the relaxation's first steps, and DFT finished it. No distortion of lower symmetry was looked for, except any that an order of spins or orbitals brings, so the crystal may be unstable against one.", "The hull is built from a list of measured and predicted phases of these elements, in the same method. Most of those were relaxed by a learned potential and then loosely by DFT, which in a few left the potential's cell as it was.", "In our tests the cohesive energies of 22 transition metals missed by 0.4 eV per atom on average, and a compound carries its elements' errors in proportion.", "The states at the Fermi level are averaged over about 0.1 eV.", "A label such as Zr1 counts that element's sites, in the structure's order.", "The formation energy is relative to ω-Zr (lower in r²SCAN than its usual form), ferromagnetic fcc Ni and N₂ molecules.", "Our list of phases has no other structure of this formula, so none was compared."], "values": {"formation_energy_eV_per_atom": -1.115, "energy_above_hull_meV_per_atom": 89, "cohesive_energy_eV_per_atom": 6.32, "band_gap_eV": 0.0, "states_at_fermi_level_per_eV_per_atom": 0.67, "unenhanced_sommerfeld_coefficient_mJ_per_K2_per_mol_of_atoms": 1.57, "density_g_per_cm3": 7.32, "volume_Å3_per_atom": 14.47, "magnetic_order": "none", "dimensions_of_bonding": 3, "is_polar": false, "nearest_neighbours_Å": {"Zr–N": 2.25, "Ni–Ni": 2.56}, "neighbours": {"Zr1": "2 N at 2.35 Å (88° apart), 6 Ni (2 at 2.60 and 4 at 2.89 Å) and 7 Zr (2 at 3.25, 1 at 3.26 and 4 at 3.33 Å)", "Zr2": "4 N (2 at 2.25 and 2 at 2.26 Å), 1 Ni at 2.64 Å and 11 Zr at 3.12 to 3.33 Å", "Ni": "4 Ni (2 at 2.56 and 2 at 3.25 Å) and 7 Zr (2 at 2.60, 1 at 2.64 and 4 at 2.89 Å)", "N": "6 Zr (2 at 2.25, 2 at 2.26 and 2 at 2.35 Å) [NZr₆ octahedron]"}, "lowest_mixture_of_other_formulas": [{"formula": "ZrN", "space_group": "P6_3/mmc", "share_of_atoms": 0.5, "formation_energy_eV_per_atom": -1.953, "structure_is_from": "our own calculations"}, {"formula": "ZrNi", "space_group": "Cmcm", "share_of_atoms": 0.5, "formation_energy_eV_per_atom": -0.456, "structure_is_from": "the Materials Project"}], "energy_above_that_mixture_meV_per_atom": 89}, "structure": {"cell": {"a": 3.252, "b": 15.837, "c": 4.496}, "sites": [["Zr", "4c", 0, 0.0891, 0.25], ["Zr", "4c", 0, 0.2948, 0.25], ["Ni", "4c", 0, 0.4613, 0.25], ["N", "4c", 0, 0.6961, 0.25]], "relaxed_in": "r²SCAN", "before_relaxation": {"source": "a guess, made by putting other elements into a structure that a learned potential had relaxed, and scaling its cell", "space_group": "Cmcm", "cell": {"a": 3.228, "b": 16.028, "c": 4.484}, "sites": [["Zr", "4c", 0, 0.0904, 0.25], ["Zr", "4c", 0, 0.2943, 0.25], ["Ni", "4c", 0, 0.4599, 0.25], ["N", "4c", 0, 0.6966, 0.25]]}}, "notes_on_the_results": {"notes": ["Through its 2 N, Zr1 shares an edge with 1 Zr, and corners with 8 Zr (Zr–N–Zr 88 to 178°). Through its 4 N, Zr2 shares edges with 5 Zr, and corners with 10 Zr (Zr–N–Zr 92 to 178°). That count leaves out Ni.", "The ZrN in the mixture lies 16 meV per atom below a measured form, which is in space group Fm-3m (COD 1538058).", "No lower state came from starting with parallel or opposed spins. The first, coarse run had moments, which died in the relaxation."]}, "run_times": {"relaxation_and_ground_state": ["The learned potential PET-OMat, first guess at the structure, which DFT may not use (8 atoms): 8 s on 4 vCPUs (AMD EPYC).", "r²SCAN single point, 10 runs (8 atoms): from 18 s (80 k-points, spin-polarised) to 56 s (336 k-points, spin-polarised, light settings) on 4 vCPUs (Intel Xeon), summing to 5.7 min.", "r²SCAN single point, 3 runs (16 atoms, spin-polarised, light settings): from 12 s (168 k-points) to 43 s (192 k-points) on 16 vCPUs, summing to 86 s.", "r²SCAN relaxation (8 atoms, 336 k-points, spin-polarised, 6 steps): 11 s on 16 vCPUs (AMD EPYC).", "r²SCAN single point with band energies (8 atoms, 400 k-points, bands at 319 k-points): 17 s on 16 vCPUs (Intel Xeon).", "Together these used 54 vCPU-minutes."]}}